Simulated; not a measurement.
{"formula": "Ba2Mg3F10", "space_group": "C2/m", "property": "Seebeck coefficient against doping and temperature", "of": {"carriers": "electrons"}, "method": {"name": "Boltzmann equation at a constant relaxation time, on r²SCAN's bands with spin–orbit coupling", "program": "The DFT code and BoltzTraP2 26.3.1", "known_error": "In our only tests with gaps over 1 eV in r²SCAN, on three oxides and TiCoSb, whose gaps reach 2.2 eV, it fell short of all 14 measured coefficients, typically by a third. Our checks add no k-points between the lines that a note describes, so a value can occasionally be off by several times what they show, above all where many bands cross near an edge, as in a supercell."}, "notes": ["Each mass is that of one parabolic band with as many electrons and the same conductivity or Seebeck coefficient.", "The values without an axis are for grains of all orientations side by side. In so low a symmetry the axes are the conductivity's principal ones, which are found anew at each doping and temperature.", "While one sign of carrier conducts, the coefficient depends on how the relaxation time changes with energy, and not on its length. The second set of values has scattering in proportion to the density of states, which in doped crystals missed measurements by more, nearly always falling short, and sometimes had the wrong sign.", "The highest power factor is sought among the dopings of 10¹⁷ to 10²¹ per cm³ that give the coefficient the carriers' own sign, and leave the Fermi level within 0.5 eV of the gap.", "Doping only moves the Fermi level in the static crystal's bands, which is crude at 10²¹ per cm³. Phonon drag and polarons are left out, and whether the crystal can be so doped or so heated isn't calculated.", "The remaining notes are on the crystal's structure and ground state.", "The gap of a halide in r²SCAN is typically 25 to 35% too narrow, by our tests."], "caution": "Some of these results are doubtful; see the notes after them.", "structure": {"cell": {"a": 18.487, "b": 5.931, "c": 7.783, "beta": 112}, "sites": [["Ba", "4i", 0.1143, 0, 0.7203], ["Ba", "4i", 0.2172, 0, 0.3154], ["Mg", "4g", 0, 0.2465, 0], ["Mg", "4i", 0.3227, 0, 0.984], ["Mg", "4i", 0.4262, 0, 0.5456], ["F", "4e", 0.25, 0.25, 0], ["F", "4h", 0, 0.2805, 0.5], ["F", "4i", 0.0168, 0, 0.1801], ["F", "4i", 0.2634, 0, 0.7195], ["F", "4i", 0.3664, 0, 0.2566], ["F", "4i", 0.4781, 0, 0.8179], ["F", "8j", 0.1107, 0.2473, 0.0263], ["F", "8j", 0.148, 0.262, 0.4736]], "relaxed_in": "r²SCAN", "starting_structure": "a calculated one from the Materials Project"}, "values": {"net_doping_per_cm3": [1e+18, 1e+19, 1e+20, 1e+21], "seebeck_coefficient_microvolt_per_K": {"300 K": [-409, -218, -71, null], "600 K": [-499, -303, -128, null], "900 K": [-552, -355, -170, null]}, "seebeck_coefficient_with_scattering_by_density_of_states_microvolt_per_K": {"300 K": [-364, -176, -45, null], "600 K": [-450, -256, -88, null], "900 K": [-500, -303, -121, null]}, "seebeck_coefficient_by_axis_microvolt_per_K": {"best conducting": {"300 K": [-410, -219, -72, null], "600 K": [-501, -306, -131, null], "900 K": [-556, -359, -174, null]}, "second": {"300 K": [-409, -218, -71, null], "600 K": [-499, -303, -128, null], "900 K": [-553, -356, -172, null]}, "third": {"300 K": [-408, -217, -70, null], "600 K": [-496, -301, -124, null], "900 K": [-546, -349, -162, null]}}, "conductivity_over_relaxation_time_1e18_per_ohm_m_s": {"300 K": [0.053, 0.53, 5.1, null], "600 K": [0.051, 0.51, 4.9, null], "900 K": [0.049, 0.49, 4.7, null]}, "conductivity_over_relaxation_time_by_axis_1e18_per_ohm_m_s": {"best conducting": {"300 K": [0.059, 0.59, 5.7, null], "600 K": [0.058, 0.58, 5.6, null], "900 K": [0.056, 0.56, 5.4, null]}, "second": {"300 K": [0.052, 0.52, 4.9, null], "600 K": [0.05, 0.5, 4.8, null], "900 K": [0.048, 0.48, 4.6, null]}, "third": {"300 K": [0.049, 0.48, 4.5, null], "600 K": [0.046, 0.46, 4.3, null], "900 K": [0.043, 0.43, 4.0, null]}}, "fermi_level_above_the_conduction_band_bottom_eV": {"300 K": [-0.06, 0.01, 0.14, null], "600 K": [-0.17, -0.05, 0.13, null], "900 K": [-0.31, -0.12, 0.1, null]}, "conductivity_mass_in_electron_masses": {"300 K": [0.53, 0.53, 0.56, null], "600 K": [0.55, 0.55, 0.57, null], "900 K": [0.58, 0.58, 0.6, null]}, "seebeck_mass_in_electron_masses": {"300 K": [0.52, 0.52, 0.53, null], "600 K": [0.52, 0.52, 0.53, null], "900 K": [0.52, 0.52, 0.53, null]}, "highest_power_factor_over_relaxation_time_1e10_W_per_m_K2_s": {"300 K": 3.0, "600 K": 8.0, "900 K": 14}, "doping_at_that_power_factor_per_cm3": {"300 K": 3e+19, "600 K": 9e+19, "900 K": 1e+20}, "seebeck_coefficient_at_that_power_factor_microvolt_per_K": {"300 K": -134, "600 K": -138, "900 K": -148}, "gap_of_these_bands_eV": 8.19}, "ground_state": {"method": "r²SCAN", "program": "dft", "energy_above_hull_meV_per_atom": 0, "magnetic_order": "none"}, "notes_on_the_results": {"notes": ["The bands have a gap of 8.19 eV, against a gap of 8.20 eV without spin–orbit coupling.", "Within 0.3 eV of their bottom, the conduction bands have minima at Γ (one valley).", "The sums count the calculated bands' states within 1.2 eV of the band edges, with BoltzTraP2's limit on the Fermi function's argument (fd._FD_XMAX) set to 60. For the second set, our script finds the mean squared velocity at each energy in bins of 0.005 meV, on up to eight randomly shifted k-meshes.", "BoltzTraP2 interpolated the bands from 405 k-points that symmetry leaves distinct, and misses further points near the edges by about 1 meV. The crystal's lattice planes lie up to 8.6 Å apart, so each k-point near a band edge was put on a line of 16 across the zone, at right angles to those planes. As a check, the sums were repeated with lines of half as many, and with a Fourier series that is smoother from one line to the next, each time with other random shifts. That changes the given tables of Seebeck coefficients and conductivities by 1% or less, with a coefficient's size taken as at least 86 μV/K and at most 500.", "A null Seebeck coefficient at one doping is where the Fermi level would lie over 0.5 eV beyond the gap, which wasn't calculated."]}, "run_times": {"this_property": ["r²SCAN+SOC single point with band energies, 3 runs (30 atoms, 24 k-points): from 40 s (bands at 35 k-points) to 65 s (bands at 72 k-points) on 16 vCPUs (AMD EPYC), summing to 2.4 min.", "r²SCAN+SOC single point with band energies, 2 runs (30 atoms, 24 k-points, bands at 150 k-points): 3.8 to 4.5 min each on 16 vCPUs (Intel Xeon).", "BoltzTraP2, band interpolation and Boltzmann transport, 3 runs (30 atoms, 35 bands): from 56 s to 79 s (both of those: 405 irreducible k-points) on 4 vCPUs (AMD EPYC), summing to 3.5 min.", "BoltzTraP2, band interpolation and search for valleys (30 atoms, 35 bands, 111 irreducible k-points): 3 s on 4 vCPUs (AMD EPYC).", "Together these used 3.1 vCPU-hours."]}}